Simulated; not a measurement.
{"material": "amorphous Y₀.₇Zr₀.₃O₁.₆₅ on GaN", "family": "amorphous insulators on GaN and silicon carbide", "design": {"channel": "GaN", "host": "Y", "guest": "Zr", "share": 0.3, "nitrogen": 0}, "what": "one periodic stack of partly crystallised Y₀.₇Zr₀.₃O₁.₆₅ and GaN(0001), with two interfaces", "formula": "Ga120Y28Zr12H18N120O75", "method": "Quenched from the melt with the learned potential PET-MAD, and partly relaxed in r²SCAN with the channel's inner planes held. The barriers use this stack's line-up, HSE06 edges for the channel, and dielectric-dependent PBE0 edges for the vibrating glass. The channel is two mirrored halves, whose backs are capped with hydrogen and face each other across a gap.", "check_against_measurements": {"summary": "Barriers for holes were compared with 18 photoemission values from three groups, mostly of simple oxides on GaN. A change of insulator within one group's values was 0.63 eV off, against 1.03 eV for predicting no change, but among the metal oxides alone it was hardly better than predicting no change. Barriers for electrons failed the same check (1.6 eV off, no better than no change), and oxynitrides, the interface's own dipole and the other properties are unchecked.", "properties": {"barrier for holes": {"bar": "missed, with an error in a change of 0.63 eV, where 0.5 was allowed and predicting no change gives 1.03", "least_change_taken_as_resolved": "0.65 eV"}}, "failed": {"barrier for electrons": "an error in a change of 1.63 eV, against a bar of 0.50 and 1.60 for predicting no change"}}, "known_limit": "Against 12 measured cases on GaN and SiC, ten of this method's conduction edges were within about 0.8 eV, as often high as low. MgO's was about 3 eV too low, and that of an oxide of Al and Ti 1.5 eV too high. So a change in the barrier for electrons between insulators was no better than predicting none.", "caveats": ["By our own rule, a cell is partly crystallised if its cations' strongest Bragg peak is over half a perfect crystal's. Glassy ones have 0.15 to 0.4 of it, and some lie between.", "The hybrid's gaps of these glasses can miss those of real films by about 2 eV either way. Silica's is 9.9 eV against a measured 8.9 (Afanas'ev and Stesmans, 2000), and MgO's barriers on GaN are 2.3 eV for holes and 0.1 for electrons, against a measured 1.2 and 2.8 (Supardan and colleagues, 2019)."], "quench_ps": 13.8, "partly_crystallised": true, "strongest_bragg_peak_of_the_cations": 0.631, "barriers_ev": {"electrons": 1.413, "holes": 1.464}, "r2scan_gap_at_one_k_point_ev": 2.4, "largest_force_left_ev_angstrom": 0.019, "structure_from_learned_potential": {"lattice_angstrom": [[9.567, 5.524, 0.0], [-9.567, 5.524, 0.0], [0.0, 0.0, 45.462]], "sites_fractional": [["Ga", 0.9966, 0.5014, 0.6193], ["Ga", 0.1664, 0.8327, 0.618], ["Ga", 0.9952, 0.0046, 0.617], ["Ga", 0.1699, 0.3291, 0.616], ["Ga", 0.3256, 0.6562, 0.6159], ["Ga", 0.3296, 0.1609, 0.616], ["Ga", 0.499, 0.5008, 0.6168], ["Ga", 0.6648, 0.8376, 0.6166], ["Ga", 0.4962, 0.997, 0.6165], ["Ga", 0.664, 0.3354, 0.618], ["Ga", 0.8313, 0.6692, 0.6183], ["Ga", 0.8264, 0.1679, 0.6174], ["N", 0.1608, 0.6641, 0.6031], ["N", 0.3302, 0.996, 0.6023], ["N", 0.1638, 0.162, 0.6018], ["N", 0.3334, 0.496, 0.6017], ["N", 0.4941, 0.8281, 0.6031], ["N", 0.4979, 0.3334, 0.6033], ["N", 0.6656, 0.6685, 0.6037], ["N", 0.8296, 0.0037, 0.6024], ["N", 0.6615, 0.1682, 0.6031], ["N", 0.8316, 0.5022, 0.604], ["N", 0.9982, 0.8354, 0.6046], ["N", 0.9998, 0.3342, 0.6052], ["Ga", 0.1654, 0.6662, 0.5603], ["Ga", 0.3328, 0.9991, 0.5598], ["Ga", 0.1662, 0.1657, 0.5595], ["Ga", 0.3338, 0.4995, 0.5594], ["Ga", 0.4993, 0.8327, 0.5601], ["Ga", 0.5, 0.3336, 0.5603], ["Ga", 0.6667, 0.6668, 0.5603], ["Ga", 0.8332, 0.0007, 0.5599], ["Ga", 0.6659, 0.1672, 0.5602], ["Ga", 0.8335, 0.5004, 0.5607], ["Ga", 0.0001, 0.8336, 0.5608], ["Ga", 0.0001, 0.3339, 0.5609], ["N", 0.0, 0.5, 0.546], ["N", 0.1667, 0.8333, 0.546], ["N", 0.0, 0.0, 0.546], ["N", 0.1667, 0.3333, 0.546], ["N", 0.3333, 0.6667, 0.546], ["N", 0.3333, 0.1667, 0.546], ["N", 0.5, 0.5, 0.546], ["N", 0.6667, 0.8333, 0.546], ["N", 0.5, 0.0, 0.546], ["N", 0.6667, 0.3333, 0.546], ["N", 0.8333, 0.6667, 0.546], ["N", 0.8333, 0.1667, 0.546], ["Ga", 0.0, 0.5, 0.5029], ["Ga", 0.1667, 0.8333, 0.5029], ["Ga", 0.0, 0.0, 0.5029], ["Ga", 0.1667, 0.3333, 0.5029], ["Ga", 0.3333, 0.6667, 0.5029], ["Ga", 0.3333, 0.1667, 0.5029], ["Ga", 0.5, 0.5, 0.5029], ["Ga", 0.6667, 0.8333, 0.5029], ["Ga", 0.5, 0.0, 0.5029], ["Ga", 0.6667, 0.3333, 0.5029], ["Ga", 0.8333, 0.6667, 0.5029], ["Ga", 0.8333, 0.1667, 0.5029], ["N", 0.1667, 0.6667, 0.4888], ["N", 0.3333, 1.0, 0.4888], ["N", 0.1667, 0.1667, 0.4888], ["N", 0.3333, 0.5, 0.4888], ["N", 0.5, 0.8333, 0.4888], ["N", 0.5, 0.3333, 0.4888], ["N", 0.6667, 0.6667, 0.4888], ["N", 0.8333, 1.0, 0.4888], ["N", 0.6667, 0.1667, 0.4888], ["N", 0.8333, 0.5, 0.4888], ["N", 0.0, 0.8333, 0.4888], ["N", 1.0, 0.3333, 0.4888], ["Ga", 0.1667, 0.6667, 0.4458], ["Ga", 0.3333, 1.0, 0.4458], ["Ga", 0.1667, 0.1667, 0.4458], ["Ga", 0.3333, 0.5, 0.4458], ["Ga", 0.5, 0.8333, 0.4458], ["Ga", 0.5, 0.3333, 0.4458], ["Ga", 0.6667, 0.6667, 0.4458], ["Ga", 0.8333, 1.0, 0.4458], ["Ga", 0.6667, 0.1667, 0.4458], ["Ga", 0.8333, 0.5, 0.4458], ["Ga", 0.0, 0.8333, 0.4458], ["Ga", 1.0, 0.3333, 0.4458], ["N", 0.0, 0.5, 0.4317], ["N", 0.1667, 0.8333, 0.4317], ["N", 0.0, 0.0, 0.4317], ["N", 0.1667, 0.3333, 0.4317], ["N", 0.3333, 0.6667, 0.4317], ["N", 0.3333, 0.1667, 0.4317], ["N", 0.5, 0.5, 0.4317], ["N", 0.6667, 0.8333, 0.4317], ["N", 0.5, 0.0, 0.4317], ["N", 0.6667, 0.3333, 0.4317], ["N", 0.8333, 0.6667, 0.4317], ["N", 0.8333, 0.1667, 0.4317], ["Ga", 0.0, 0.5, 0.3886], ["Ga", 0.1667, 0.8333, 0.3886], ["Ga", 0.0, 0.0, 0.3886], ["Ga", 0.1667, 0.3333, 0.3886], ["Ga", 0.3333, 0.6667, 0.3886], ["Ga", 0.3333, 0.1667, 0.3886], ["Ga", 0.5, 0.5, 0.3886], ["Ga", 0.6667, 0.8333, 0.3886], ["Ga", 0.5, 0.0, 0.3886], ["Ga", 0.6667, 0.3333, 0.3886], ["Ga", 0.8333, 0.6667, 0.3886], ["Ga", 0.8333, 0.1667, 0.3886], ["N", 0.1667, 0.6667, 0.3746], ["N", 0.3333, 1.0, 0.3746], ["N", 0.1667, 0.1667, 0.3746], ["N", 0.3333, 0.5, 0.3746], ["N", 0.5, 0.8333, 0.3746], ["N", 0.5, 0.3333, 0.3746], ["N", 0.6667, 0.6667, 0.3746], ["N", 0.8333, 1.0, 0.3746], ["N", 0.6667, 0.1667, 0.3746], ["N", 0.8333, 0.5, 0.3746], ["N", 0.0, 0.8333, 0.3746], ["N", 1.0, 0.3333, 0.3746], ["H", 0.3333, 1.0, 0.3521], ["H", 0.1667, 0.1667, 0.3521], ["H", 0.3333, 0.5, 0.3521], ["H", 0.5, 0.8333, 0.3521], ["H", 0.6667, 0.6667, 0.3521], ["H", 0.6667, 0.1667, 0.3521], ["H", 0.8333, 0.5, 0.3521], ["H", 0.0, 0.8333, 0.3521], ["H", 1.0, 0.3333, 0.3521], ["Ga", 0.0017, 0.4983, 0.0004], ["Ga", 0.1681, 0.8338, 0.0001], ["Ga", 0.9995, 0.9975, 0.0003], ["Ga", 0.1674, 0.3316, 0.0032], ["Ga", 0.3343, 0.6641, 0.0005], ["Ga", 0.3411, 0.1699, 0.9995], ["Ga", 0.5043, 0.5016, 0.0003], ["Ga", 0.668, 0.8334, 0.9996], ["Ga", 0.4996, 0.998, 0.9997], ["Ga", 0.6694, 0.3345, 0.9997], ["Ga", 0.8358, 0.6634, 0.9985], ["Ga", 0.8319, 0.1669, 0.9976], ["N", 0.1683, 0.6662, 0.0139], ["N", 0.3348, 0.0009, 0.0139], ["N", 0.169, 0.1623, 0.0141], ["N", 0.337, 0.5, 0.0148], ["N", 0.5007, 0.8322, 0.014], ["N", 0.5047, 0.3361, 0.0142], ["N", 0.6722, 0.6685, 0.0135], ["N", 0.8342, 0.0015, 0.0132], ["N", 0.6659, 0.1661, 0.0134], ["N", 0.8352, 0.4991, 0.0141], ["N", 0.9993, 0.8309, 0.0137], ["N", 0.9974, 0.3301, 0.0144], ["Ga", 0.1669, 0.6666, 0.057], ["Ga", 0.3339, 0.0004, 0.0569], ["Ga", 0.1673, 0.1653, 0.0571], ["Ga", 0.3346, 0.5006, 0.0575], ["Ga", 0.5003, 0.8333, 0.0569], ["Ga", 0.5009, 0.3337, 0.0571], ["Ga", 0.668, 0.6673, 0.0567], ["Ga", 0.8335, 0.0008, 0.0565], ["Ga", 0.6668, 0.1666, 0.0565], ["Ga", 0.8334, 0.5, 0.0569], ["Ga", 0.9995, 0.8327, 0.0568], ["Ga", 0.9986, 0.3324, 0.0572], ["N", 0.0, 0.5, 0.0712], ["N", 0.1667, 0.8333, 0.0712], ["N", 0.0, 0.0, 0.0712], ["N", 0.1667, 0.3333, 0.0712], ["N", 0.3333, 0.6667, 0.0712], ["N", 0.3333, 0.1667, 0.0712], ["N", 0.5, 0.5, 0.0712], ["N", 0.6667, 0.8333, 0.0712], ["N", 0.5, 0.0, 0.0712], ["N", 0.6667, 0.3333, 0.0712], ["N", 0.8333, 0.6667, 0.0712], ["N", 0.8333, 0.1667, 0.0712], ["Ga", 0.0, 0.5, 0.1143], ["Ga", 0.1667, 0.8333, 0.1143], ["Ga", 0.0, 0.0, 0.1143], ["Ga", 0.1667, 0.3333, 0.1143], ["Ga", 0.3333, 0.6667, 0.1143], ["Ga", 0.3333, 0.1667, 0.1143], ["Ga", 0.5, 0.5, 0.1143], ["Ga", 0.6667, 0.8333, 0.1143], ["Ga", 0.5, 0.0, 0.1143], ["Ga", 0.6667, 0.3333, 0.1143], ["Ga", 0.8333, 0.6667, 0.1143], ["Ga", 0.8333, 0.1667, 0.1143], ["N", 0.1667, 0.6667, 0.1283], ["N", 0.3333, 1.0, 0.1283], ["N", 0.1667, 0.1667, 0.1283], ["N", 0.3333, 0.5, 0.1283], ["N", 0.5, 0.8333, 0.1283], ["N", 0.5, 0.3333, 0.1283], ["N", 0.6667, 0.6667, 0.1283], ["N", 0.8333, 1.0, 0.1283], ["N", 0.6667, 0.1667, 0.1283], ["N", 0.8333, 0.5, 0.1283], ["N", 0.0, 0.8333, 0.1283], ["N", 1.0, 0.3333, 0.1283], ["Ga", 0.1667, 0.6667, 0.1714], ["Ga", 0.3333, 1.0, 0.1714], ["Ga", 0.1667, 0.1667, 0.1714], ["Ga", 0.3333, 0.5, 0.1714], ["Ga", 0.5, 0.8333, 0.1714], ["Ga", 0.5, 0.3333, 0.1714], ["Ga", 0.6667, 0.6667, 0.1714], ["Ga", 0.8333, 1.0, 0.1714], ["Ga", 0.6667, 0.1667, 0.1714], ["Ga", 0.8333, 0.5, 0.1714], ["Ga", 0.0, 0.8333, 0.1714], ["Ga", 1.0, 0.3333, 0.1714], ["N", 0.0, 0.5, 0.1855], ["N", 0.1667, 0.8333, 0.1855], ["N", 0.0, 0.0, 0.1855], ["N", 0.1667, 0.3333, 0.1855], ["N", 0.3333, 0.6667, 0.1855], ["N", 0.3333, 0.1667, 0.1855], ["N", 0.5, 0.5, 0.1855], ["N", 0.6667, 0.8333, 0.1855], ["N", 0.5, 0.0, 0.1855], ["N", 0.6667, 0.3333, 0.1855], ["N", 0.8333, 0.6667, 0.1855], ["N", 0.8333, 0.1667, 0.1855], ["Ga", 0.0, 0.5, 0.2285], ["Ga", 0.1667, 0.8333, 0.2285], ["Ga", 0.0, 0.0, 0.2285], ["Ga", 0.1667, 0.3333, 0.2285], ["Ga", 0.3333, 0.6667, 0.2285], ["Ga", 0.3333, 0.1667, 0.2285], ["Ga", 0.5, 0.5, 0.2285], ["Ga", 0.6667, 0.8333, 0.2285], ["Ga", 0.5, 0.0, 0.2285], ["Ga", 0.6667, 0.3333, 0.2285], ["Ga", 0.8333, 0.6667, 0.2285], ["Ga", 0.8333, 0.1667, 0.2285], ["N", 0.1667, 0.6667, 0.2426], ["N", 0.3333, 1.0, 0.2426], ["N", 0.1667, 0.1667, 0.2426], ["N", 0.3333, 0.5, 0.2426], ["N", 0.5, 0.8333, 0.2426], ["N", 0.5, 0.3333, 0.2426], ["N", 0.6667, 0.6667, 0.2426], ["N", 0.8333, 1.0, 0.2426], ["N", 0.6667, 0.1667, 0.2426], ["N", 0.8333, 0.5, 0.2426], ["N", 0.0, 0.8333, 0.2426], ["N", 1.0, 0.3333, 0.2426], ["H", 0.3333, 1.0, 0.265], ["H", 0.1667, 0.1667, 0.265], ["H", 0.3333, 0.5, 0.265], ["H", 0.5, 0.8333, 0.265], ["H", 0.6667, 0.6667, 0.265], ["H", 0.6667, 0.1667, 0.265], ["H", 0.8333, 0.5, 0.265], ["H", 0.0, 0.8333, 0.265], ["H", 1.0, 0.3333, 0.265], ["O", 0.7967, 0.1586, 0.6578], ["O", 0.276, 0.3795, 0.7129], ["O", 0.0034, 0.4831, 0.9031], ["O", 0.2005, 0.32, 0.6557], ["O", 0.8869, 0.6457, 0.8997], ["O", 0.1533, 0.0056, 0.8492], ["Zr", 0.8432, 0.0486, 0.6851], ["Y", 0.0896, 0.1456, 0.8681], ["O", 0.1366, 0.0357, 0.7185], ["Y", 0.3342, 0.7948, 0.6798], ["O", 0.5048, 0.7196, 0.71], ["O", 0.0002, 0.4892, 0.9596], ["Y", 0.3255, 0.8362, 0.9311], ["O", 0.4528, 0.2433, 0.7099], ["O", 0.658, 0.7848, 0.8403], ["O", 0.4148, 0.9452, 0.7186], ["O", 0.1635, 0.8473, 0.7637], ["Y", 0.0135, 0.8273, 0.9296], ["O", 0.9865, 0.4912, 0.7632], ["Y", 0.8128, 0.2126, 0.8561], ["Zr", 0.6407, 0.6908, 0.6843], ["O", 0.6394, 0.7696, 0.7643], ["O", 0.624, 0.0078, 0.7767], ["Y", 0.7831, 0.751, 0.8732], ["Zr", 0.3315, 0.0356, 0.8694], ["Y", 0.1759, 0.1707, 0.9378], ["O", 0.229, 0.143, 0.7828], ["Zr", 0.5476, 0.8824, 0.7422], ["O", 0.3327, 0.1573, 0.656], ["O", 0.4883, 0.9916, 0.959], ["Y", 0.0388, 0.6347, 0.8702], ["O", 0.5269, 0.523, 0.9595], ["O", 0.9084, 0.1123, 0.7671], ["O", 0.502, 0.4282, 0.8315], ["O", 0.3897, 0.573, 0.8089], ["O", 0.3523, 0.4571, 0.9129], ["O", 0.9784, 0.016, 0.6577], ["O", 0.3085, 0.1702, 0.8969], ["O", 0.4686, 0.4474, 0.77], ["Zr", 0.651, 0.417, 0.8603], ["Zr", 0.3638, 0.3184, 0.6796], ["Y", 0.815, 0.2312, 0.754], ["O", 0.7766, 0.2775, 0.8011], ["O", 0.3377, 0.6575, 0.9591], ["O", 0.678, 0.8499, 0.6574], ["Zr", 0.5059, 0.6678, 0.9344], ["O", 0.0506, 0.2273, 0.909], ["Y", 0.8284, 0.0029, 0.9284], ["O", 0.8214, 0.8595, 0.7061], ["O", 0.0899, 0.6707, 0.8218], ["O", 0.8059, 0.1534, 0.9571], ["O", 0.6715, 0.3513, 0.6593], ["O", 0.3385, 0.9482, 0.8238], ["Y", 0.5906, 0.1539, 0.6875], ["Y", 0.3215, 0.0562, 0.7418], ["O", 0.68, 0.3457, 0.9581], ["O", 0.6362, 0.0196, 0.8385], ["Y", 0.3653, 0.5493, 0.7471], ["Y", 0.1224, 0.9268, 0.8049], ["O", 0.1942, 0.3779, 0.7724], ["Y", 0.4031, 0.5325, 0.8629], ["O", 0.289, 0.6139, 0.6549], ["O", 0.685, 0.5672, 0.7117], ["O", 0.1698, 0.8281, 0.659], ["O", 0.9768, 0.6875, 0.7153], ["O", 0.1693, 0.839, 0.9596], ["O", 0.9772, 0.2223, 0.7085], ["Y", 0.6031, 0.3916, 0.7451], ["O", 0.7584, 0.3498, 0.7166], ["Zr", 0.5557, 0.8818, 0.8732], ["O", 0.9969, 0.9907, 0.9584], ["Zr", 0.8238, 0.5071, 0.6854], ["O", 0.3649, 0.2017, 0.9591], ["O", 0.5938, 0.5338, 0.8866], ["O", 0.8259, 0.6732, 0.6602], ["Zr", 0.3086, 0.3499, 0.8029], ["O", 0.6754, 0.3477, 0.9037], ["O", 0.9036, 0.8585, 0.7925], ["Y", 0.3088, 0.7315, 0.8106], ["O", 0.4633, 0.9899, 0.8952], ["O", 0.5059, 0.5061, 0.6593], ["O", 0.9245, 0.1166, 0.8388], ["O", 0.7596, 0.5653, 0.774], ["O", 0.9742, 0.4926, 0.6613], ["Y", 0.4968, 0.3665, 0.9268], ["O", 0.7799, 0.6071, 0.8372], ["Y", 0.6356, 0.1498, 0.9304], ["Zr", 0.8547, 0.4916, 0.9325], ["O", 0.18, 0.8393, 0.895], ["O", 0.2021, 0.6077, 0.7125], ["O", 0.3844, 0.7302, 0.853], ["O", 0.3937, 0.7132, 0.9055], ["O", 0.4874, 0.9832, 0.6567], ["Y", 0.7857, 0.9746, 0.804], ["O", 0.2293, 0.3411, 0.8445], ["O", 0.9513, 0.94, 0.8979], ["O", 0.5252, 0.2053, 0.8515], ["O", 0.8573, 0.65, 0.9574], ["O", 0.3451, 0.7346, 0.7617], ["Y", 0.836, 0.761, 0.7482], ["O", 0.5195, 0.188, 0.7652], ["O", 0.7338, 0.0823, 0.8959], ["O", 0.6922, 0.0471, 0.7156], ["O", 0.6617, 0.8292, 0.9587], ["Y", 0.8822, 0.5083, 0.8044], ["Y", 0.0328, 0.8813, 0.6835], ["Y", 0.1493, 0.4477, 0.9297], ["O", 0.8451, 0.4267, 0.852], ["Y", 0.1038, 0.1908, 0.7441], ["O", 0.6549, 0.8066, 0.9016], ["Zr", 0.1141, 0.6646, 0.7433], ["Y", 0.6239, 0.6227, 0.8041], ["O", 0.1652, 0.3239, 0.9636], ["Y", 0.5472, 0.1177, 0.8077], ["Y", 0.1232, 0.4261, 0.683]]}, "structure_after_r2scan": {"lattice_angstrom": [[9.567, 5.524, 0.0], [-9.567, 5.524, 0.0], [0.0, 0.0, 45.462]], "sites_fractional": [["Ga", 0.9972, 0.5014, 0.6194], ["Ga", 0.1677, 0.8328, 0.6182], ["Ga", 0.996, 0.0049, 0.6172], ["Ga", 0.1712, 0.3298, 0.6158], ["Ga", 0.3262, 0.6565, 0.616], ["Ga", 0.3298, 0.1611, 0.6161], ["Ga", 0.4999, 0.5017, 0.6168], ["Ga", 0.6654, 0.8378, 0.6167], ["Ga", 0.4972, 0.9977, 0.6168], ["Ga", 0.6642, 0.3354, 0.6182], ["Ga", 0.8322, 0.6694, 0.6183], ["Ga", 0.8275, 0.168, 0.6174], ["N", 0.1613, 0.6643, 0.6031], ["N", 0.3313, 0.9967, 0.6024], ["N", 0.1643, 0.1622, 0.6018], ["N", 0.3346, 0.4969, 0.6016], ["N", 0.4949, 0.8287, 0.6032], ["N", 0.4983, 0.3338, 0.6035], ["N", 0.6667, 0.6692, 0.6037], ["N", 0.8304, 0.0036, 0.6025], ["N", 0.6625, 0.1687, 0.6032], ["N", 0.832, 0.502, 0.6041], ["N", 0.9995, 0.8361, 0.6047], ["N", 0.001, 0.3348, 0.6051], ["Ga", 0.1654, 0.6664, 0.5604], ["Ga", 0.3329, 0.9992, 0.56], ["Ga", 0.1663, 0.1658, 0.5596], ["Ga", 0.3339, 0.4998, 0.5594], ["Ga", 0.4993, 0.8328, 0.5602], ["Ga", 0.5001, 0.3335, 0.5604], ["Ga", 0.6669, 0.667, 0.5604], ["Ga", 0.8332, 0.0007, 0.5599], ["Ga", 0.6659, 0.1671, 0.5603], ["Ga", 0.8334, 0.5003, 0.5608], ["Ga", 0.0003, 0.8339, 0.5609], ["Ga", 0.0002, 0.334, 0.5609], ["N", 0.0, 0.5, 0.546], ["N", 0.1667, 0.8333, 0.546], ["N", 0.0, 0.0, 0.546], ["N", 0.1667, 0.3333, 0.546], ["N", 0.3333, 0.6667, 0.546], ["N", 0.3333, 0.1667, 0.546], ["N", 0.5, 0.5, 0.546], ["N", 0.6667, 0.8333, 0.546], ["N", 0.5, 0.0, 0.546], ["N", 0.6667, 0.3333, 0.546], ["N", 0.8333, 0.6667, 0.546], ["N", 0.8333, 0.1667, 0.546], ["Ga", 0.0, 0.5, 0.5029], ["Ga", 0.1667, 0.8333, 0.5029], ["Ga", 0.0, 0.0, 0.5029], ["Ga", 0.1667, 0.3333, 0.5029], ["Ga", 0.3333, 0.6667, 0.5029], ["Ga", 0.3333, 0.1667, 0.5029], ["Ga", 0.5, 0.5, 0.5029], ["Ga", 0.6667, 0.8333, 0.5029], ["Ga", 0.5, 0.0, 0.5029], ["Ga", 0.6667, 0.3333, 0.5029], ["Ga", 0.8333, 0.6667, 0.5029], ["Ga", 0.8333, 0.1667, 0.5029], ["N", 0.1667, 0.6667, 0.4888], ["N", 0.3333, 1.0, 0.4888], ["N", 0.1667, 0.1667, 0.4888], ["N", 0.3333, 0.5, 0.4888], ["N", 0.5, 0.8333, 0.4888], ["N", 0.5, 0.3333, 0.4888], ["N", 0.6667, 0.6667, 0.4888], ["N", 0.8333, 1.0, 0.4888], ["N", 0.6667, 0.1667, 0.4888], ["N", 0.8333, 0.5, 0.4888], ["N", 0.0, 0.8333, 0.4888], ["N", 1.0, 0.3333, 0.4888], ["Ga", 0.1667, 0.6667, 0.4458], ["Ga", 0.3333, 1.0, 0.4458], ["Ga", 0.1667, 0.1667, 0.4458], ["Ga", 0.3333, 0.5, 0.4458], ["Ga", 0.5, 0.8333, 0.4458], ["Ga", 0.5, 0.3333, 0.4458], ["Ga", 0.6667, 0.6667, 0.4458], ["Ga", 0.8333, 1.0, 0.4458], ["Ga", 0.6667, 0.1667, 0.4458], ["Ga", 0.8333, 0.5, 0.4458], ["Ga", 0.0, 0.8333, 0.4458], ["Ga", 1.0, 0.3333, 0.4458], ["N", 0.0, 0.5, 0.4317], ["N", 0.1667, 0.8333, 0.4317], ["N", 0.0, 0.0, 0.4317], ["N", 0.1667, 0.3333, 0.4317], ["N", 0.3333, 0.6667, 0.4317], ["N", 0.3333, 0.1667, 0.4317], ["N", 0.5, 0.5, 0.4317], ["N", 0.6667, 0.8333, 0.4317], ["N", 0.5, 0.0, 0.4317], ["N", 0.6667, 0.3333, 0.4317], ["N", 0.8333, 0.6667, 0.4317], ["N", 0.8333, 0.1667, 0.4317], ["Ga", 0.0, 0.5, 0.3886], ["Ga", 0.1667, 0.8333, 0.3886], ["Ga", 0.0, 0.0, 0.3886], ["Ga", 0.1667, 0.3333, 0.3886], ["Ga", 0.3333, 0.6667, 0.3886], ["Ga", 0.3333, 0.1667, 0.3886], ["Ga", 0.5, 0.5, 0.3886], ["Ga", 0.6667, 0.8333, 0.3886], ["Ga", 0.5, 0.0, 0.3886], ["Ga", 0.6667, 0.3333, 0.3886], ["Ga", 0.8333, 0.6667, 0.3886], ["Ga", 0.8333, 0.1667, 0.3886], ["N", 0.1667, 0.6667, 0.3746], ["N", 0.3333, 1.0, 0.3746], ["N", 0.1667, 0.1667, 0.3746], ["N", 0.3333, 0.5, 0.3746], ["N", 0.5, 0.8333, 0.3746], ["N", 0.5, 0.3333, 0.3746], ["N", 0.6667, 0.6667, 0.3746], ["N", 0.8333, 1.0, 0.3746], ["N", 0.6667, 0.1667, 0.3746], ["N", 0.8333, 0.5, 0.3746], ["N", 0.0, 0.8333, 0.3746], ["N", 1.0, 0.3333, 0.3746], ["H", 0.3333, 1.0, 0.3521], ["H", 0.1667, 0.1667, 0.3521], ["H", 0.3333, 0.5, 0.3521], ["H", 0.5, 0.8333, 0.3521], ["H", 0.6667, 0.6667, 0.3521], ["H", 0.6667, 0.1667, 0.3521], ["H", 0.8333, 0.5, 0.3521], ["H", 0.0, 0.8333, 0.3521], ["H", 1.0, 0.3333, 0.3521], ["Ga", 0.0017, 0.4985, 0.0004], ["Ga", 0.1684, 0.8349, 0.0003], ["Ga", 0.9998, 0.9983, 0.0004], ["Ga", 0.1678, 0.3324, 0.003], ["Ga", 0.3344, 0.6649, 0.0003], ["Ga", 0.3414, 0.1712, 0.9992], ["Ga", 0.505, 0.5026, 0.0001], ["Ga", 0.6682, 0.8341, 0.9997], ["Ga", 0.4997, 0.9988, 0.9998], ["Ga", 0.6699, 0.3354, 0.9997], ["Ga", 0.8365, 0.6642, 0.9989], ["Ga", 0.832, 0.1675, 0.9978], ["N", 0.1685, 0.6669, 0.0138], ["N", 0.3352, 0.0022, 0.0139], ["N", 0.1695, 0.1634, 0.014], ["N", 0.3376, 0.5008, 0.0146], ["N", 0.5009, 0.8328, 0.014], ["N", 0.5051, 0.3371, 0.0141], ["N", 0.6726, 0.6692, 0.0136], ["N", 0.8345, 0.0021, 0.0133], ["N", 0.6664, 0.1669, 0.0135], ["N", 0.8358, 0.4999, 0.0143], ["N", 0.9998, 0.832, 0.0138], ["N", 0.998, 0.3306, 0.0144], ["Ga", 0.1669, 0.6667, 0.0569], ["Ga", 0.3338, 0.0007, 0.0568], ["Ga", 0.1673, 0.1655, 0.057], ["Ga", 0.3346, 0.5007, 0.0574], ["Ga", 0.5002, 0.8335, 0.0569], ["Ga", 0.5008, 0.3339, 0.0569], ["Ga", 0.668, 0.6672, 0.0567], ["Ga", 0.8334, 0.0008, 0.0565], ["Ga", 0.6668, 0.1668, 0.0565], ["Ga", 0.8334, 0.5001, 0.057], ["Ga", 0.9996, 0.8328, 0.0568], ["Ga", 0.9986, 0.3325, 0.0571], ["N", 0.0, 0.5, 0.0712], ["N", 0.1667, 0.8333, 0.0712], ["N", 0.0, 0.0, 0.0712], ["N", 0.1667, 0.3333, 0.0712], ["N", 0.3333, 0.6667, 0.0712], ["N", 0.3333, 0.1667, 0.0712], ["N", 0.5, 0.5, 0.0712], ["N", 0.6667, 0.8333, 0.0712], ["N", 0.5, 0.0, 0.0712], ["N", 0.6667, 0.3333, 0.0712], ["N", 0.8333, 0.6667, 0.0712], ["N", 0.8333, 0.1667, 0.0712], ["Ga", 0.0, 0.5, 0.1143], ["Ga", 0.1667, 0.8333, 0.1143], ["Ga", 0.0, 0.0, 0.1143], ["Ga", 0.1667, 0.3333, 0.1143], ["Ga", 0.3333, 0.6667, 0.1143], ["Ga", 0.3333, 0.1667, 0.1143], ["Ga", 0.5, 0.5, 0.1143], ["Ga", 0.6667, 0.8333, 0.1143], ["Ga", 0.5, 0.0, 0.1143], ["Ga", 0.6667, 0.3333, 0.1143], ["Ga", 0.8333, 0.6667, 0.1143], ["Ga", 0.8333, 0.1667, 0.1143], ["N", 0.1667, 0.6667, 0.1283], ["N", 0.3333, 1.0, 0.1283], ["N", 0.1667, 0.1667, 0.1283], ["N", 0.3333, 0.5, 0.1283], ["N", 0.5, 0.8333, 0.1283], ["N", 0.5, 0.3333, 0.1283], ["N", 0.6667, 0.6667, 0.1283], ["N", 0.8333, 1.0, 0.1283], ["N", 0.6667, 0.1667, 0.1283], ["N", 0.8333, 0.5, 0.1283], ["N", 0.0, 0.8333, 0.1283], ["N", 1.0, 0.3333, 0.1283], ["Ga", 0.1667, 0.6667, 0.1714], ["Ga", 0.3333, 1.0, 0.1714], ["Ga", 0.1667, 0.1667, 0.1714], ["Ga", 0.3333, 0.5, 0.1714], ["Ga", 0.5, 0.8333, 0.1714], ["Ga", 0.5, 0.3333, 0.1714], ["Ga", 0.6667, 0.6667, 0.1714], ["Ga", 0.8333, 1.0, 0.1714], ["Ga", 0.6667, 0.1667, 0.1714], ["Ga", 0.8333, 0.5, 0.1714], ["Ga", 0.0, 0.8333, 0.1714], ["Ga", 1.0, 0.3333, 0.1714], ["N", 0.0, 0.5, 0.1855], ["N", 0.1667, 0.8333, 0.1855], ["N", 0.0, 0.0, 0.1855], ["N", 0.1667, 0.3333, 0.1855], ["N", 0.3333, 0.6667, 0.1855], ["N", 0.3333, 0.1667, 0.1855], ["N", 0.5, 0.5, 0.1855], ["N", 0.6667, 0.8333, 0.1855], ["N", 0.5, 0.0, 0.1855], ["N", 0.6667, 0.3333, 0.1855], ["N", 0.8333, 0.6667, 0.1855], ["N", 0.8333, 0.1667, 0.1855], ["Ga", 0.0, 0.5, 0.2285], ["Ga", 0.1667, 0.8333, 0.2285], ["Ga", 0.0, 0.0, 0.2285], ["Ga", 0.1667, 0.3333, 0.2285], ["Ga", 0.3333, 0.6667, 0.2285], ["Ga", 0.3333, 0.1667, 0.2285], ["Ga", 0.5, 0.5, 0.2285], ["Ga", 0.6667, 0.8333, 0.2285], ["Ga", 0.5, 0.0, 0.2285], ["Ga", 0.6667, 0.3333, 0.2285], ["Ga", 0.8333, 0.6667, 0.2285], ["Ga", 0.8333, 0.1667, 0.2285], ["N", 0.1667, 0.6667, 0.2426], ["N", 0.3333, 1.0, 0.2426], ["N", 0.1667, 0.1667, 0.2426], ["N", 0.3333, 0.5, 0.2426], ["N", 0.5, 0.8333, 0.2426], ["N", 0.5, 0.3333, 0.2426], ["N", 0.6667, 0.6667, 0.2426], ["N", 0.8333, 1.0, 0.2426], ["N", 0.6667, 0.1667, 0.2426], ["N", 0.8333, 0.5, 0.2426], ["N", 0.0, 0.8333, 0.2426], ["N", 1.0, 0.3333, 0.2426], ["H", 0.3333, 1.0, 0.265], ["H", 0.1667, 0.1667, 0.265], ["H", 0.3333, 0.5, 0.265], ["H", 0.5, 0.8333, 0.265], ["H", 0.6667, 0.6667, 0.265], ["H", 0.6667, 0.1667, 0.265], ["H", 0.8333, 0.5, 0.265], ["H", 0.0, 0.8333, 0.265], ["H", 1.0, 0.3333, 0.265], ["O", 0.8018, 0.1602, 0.6577], ["O", 0.2761, 0.3762, 0.7124], ["O", 0.0078, 0.4935, 0.9036], ["O", 0.2038, 0.322, 0.6554], ["O", 0.884, 0.6475, 0.9001], ["O", 0.1503, 0.0018, 0.8494], ["Zr", 0.8436, 0.0479, 0.6852], ["Y", 0.0906, 0.146, 0.8679], ["O", 0.1313, 0.0266, 0.7199], ["Y", 0.3372, 0.7947, 0.6801], ["O", 0.5068, 0.7191, 0.71], ["O", 0.9982, 0.4874, 0.9598], ["Y", 0.3243, 0.8393, 0.9312], ["O", 0.4525, 0.2427, 0.7101], ["O", 0.6529, 0.7809, 0.8407], ["O", 0.416, 0.9451, 0.7188], ["O", 0.1653, 0.8449, 0.7642], ["Y", 0.0128, 0.8285, 0.9298], ["O", 0.9891, 0.4922, 0.7633], ["Y", 0.8098, 0.2105, 0.8561], ["Zr", 0.6434, 0.6914, 0.6844], ["O", 0.6459, 0.774, 0.7645], ["O", 0.6249, 0.0077, 0.7769], ["Y", 0.7834, 0.7529, 0.873], ["Zr", 0.332, 0.0369, 0.8693], ["Y", 0.1738, 0.1716, 0.9373], ["O", 0.2335, 0.1432, 0.7825], ["Zr", 0.5496, 0.8809, 0.7425], ["O", 0.3311, 0.1559, 0.6562], ["O", 0.4876, 0.993, 0.9592], ["Y", 0.0363, 0.6394, 0.8701], ["O", 0.5259, 0.5237, 0.9594], ["O", 0.9098, 0.1131, 0.7671], ["O", 0.5065, 0.4285, 0.8304], ["O", 0.3915, 0.5728, 0.809], ["O", 0.3541, 0.4636, 0.9126], ["O", 0.98, 0.0157, 0.6578], ["O", 0.3076, 0.1714, 0.8967], ["O", 0.4714, 0.4505, 0.7693], ["Zr", 0.6526, 0.418, 0.8602], ["Zr", 0.3666, 0.3199, 0.6793], ["Y", 0.8138, 0.2299, 0.7541], ["O", 0.7777, 0.2775, 0.8012], ["O", 0.3367, 0.6583, 0.959], ["O", 0.6783, 0.8497, 0.6574], ["Zr", 0.5049, 0.6699, 0.9344], ["O", 0.0509, 0.2308, 0.9085], ["Y", 0.8265, 0.0028, 0.9285], ["O", 0.8233, 0.8588, 0.7058], ["O", 0.0909, 0.6713, 0.822], ["O", 0.8045, 0.153, 0.9573], ["O", 0.6708, 0.3501, 0.6595], ["O", 0.3394, 0.9497, 0.8239], ["Y", 0.5903, 0.1536, 0.6881], ["Y", 0.3234, 0.0563, 0.7422], ["O", 0.6802, 0.3465, 0.9584], ["O", 0.6349, 0.0183, 0.8385], ["Y", 0.3633, 0.5474, 0.7464], ["Y", 0.1244, 0.9275, 0.805], ["O", 0.1962, 0.3763, 0.7719], ["Y", 0.4061, 0.5336, 0.8613], ["O", 0.2903, 0.6144, 0.655], ["O", 0.6869, 0.5666, 0.7113], ["O", 0.1724, 0.8272, 0.6591], ["O", 0.9785, 0.6858, 0.7151], ["O", 0.1685, 0.8405, 0.96], ["O", 0.9786, 0.2213, 0.7085], ["Y", 0.6052, 0.3931, 0.7449], ["O", 0.7601, 0.3501, 0.7165], ["Zr", 0.5537, 0.8799, 0.8736], ["O", 0.9963, 0.9923, 0.9586], ["Zr", 0.825, 0.5069, 0.6854], ["O", 0.363, 0.2031, 0.9588], ["O", 0.5931, 0.5334, 0.8858], ["O", 0.8283, 0.6737, 0.66], ["Zr", 0.3125, 0.3505, 0.8022], ["O", 0.6754, 0.3502, 0.9039], ["O", 0.9051, 0.8594, 0.7928], ["Y", 0.309, 0.7324, 0.8105], ["O", 0.4622, 0.9927, 0.8954], ["O", 0.5085, 0.5079, 0.659], ["O", 0.9221, 0.1139, 0.8394], ["O", 0.763, 0.5671, 0.7738], ["O", 0.975, 0.492, 0.6612], ["Y", 0.4946, 0.3689, 0.9261], ["O", 0.7845, 0.6097, 0.8374], ["Y", 0.6345, 0.1514, 0.9305], ["Zr", 0.8542, 0.4935, 0.9328], ["O", 0.1789, 0.8419, 0.8953], ["O", 0.2045, 0.6046, 0.7128], ["O", 0.3817, 0.7285, 0.8531], ["O", 0.4003, 0.7244, 0.9059], ["O", 0.4896, 0.9844, 0.6569], ["Y", 0.7861, 0.9749, 0.8038], ["O", 0.2335, 0.3389, 0.8438], ["O", 0.9519, 0.9426, 0.8982], ["O", 0.5272, 0.2063, 0.8516], ["O", 0.8582, 0.6512, 0.9579], ["O", 0.3487, 0.735, 0.7616], ["Y", 0.8422, 0.7642, 0.7484], ["O", 0.524, 0.1894, 0.7649], ["O", 0.7313, 0.0817, 0.8962], ["O", 0.6927, 0.0462, 0.7156], ["O", 0.661, 0.8298, 0.9589], ["Y", 0.8841, 0.5086, 0.8045], ["Y", 0.0342, 0.8801, 0.6833], ["Y", 0.1481, 0.4486, 0.9295], ["O", 0.8464, 0.4264, 0.8522], ["Y", 0.1041, 0.189, 0.7439], ["O", 0.6568, 0.8074, 0.9018], ["Zr", 0.1159, 0.6642, 0.7431], ["Y", 0.6273, 0.6248, 0.8037], ["O", 0.1646, 0.3248, 0.9634], ["Y", 0.5482, 0.1181, 0.8077], ["Y", 0.1234, 0.4248, 0.6827]]}, "definitions": "The barrier for holes is the channel's valence edge less the insulator's, and that for electrons is the insulator's conduction edge less the channel's. By our own rule, the glass's valence edge passes over one filled level for every 20 anions, which in oxides usually puts it 0.2 to 0.7 eV under the highest, and with nitrogen can put it further. Its conduction edge passes over up to as many empty levels that are spread over fewer than ten atoms.", "run_times": ["r²SCAN and HSE06 on the channel's crystal (4 atoms): 11 s on 16 vCPUs (Intel Xeon).", "melt, quench and vibrations of the glass with PET-MAD, 6 runs (98 atoms): 1,967 to 2,085 s each on 4 vCPUs (AMD EPYC).", "r²SCAN relaxation of the glass in the DFT code, 6 runs (98 atoms): 103 to 769 s each on 16 vCPUs (AMD EPYC, Intel Xeon).", "levels of the glass in the DFT code, once with HSE06 and twice with dielectric-dependent PBE0, 6 runs (98 atoms): 238 to 758 s each on 16 vCPUs (AMD EPYC, Intel Xeon).", "melt and quench of the insulator on the channel with PET-MAD, 10 runs (283 atoms): 1,321 to 1,735 s each on 16 vCPUs (AMD EPYC).", "r²SCAN relaxation of the stack in the DFT code, 10 runs (373 atoms): 359 to 1,157 s each on 16 vCPUs (AMD EPYC, Intel Xeon)."]}